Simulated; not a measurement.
{"formula": "La3BeAlS7", "space_group": "P6_3", "property": "band gap under pressure", "method": {"name": "r²SCAN, from cells of slightly less and more volume with the shape and atoms relaxed, at 0 K", "program": "dft", "known_error": "In our tests of r²SCAN on nine mostly stiff crystals without moments, the gap's dE/d ln V was on average 1.0 eV from the measured one and its dE/dP 7 meV per GPa, though a soft crystal's error per GPa can be many times that."}, "notes": ["The remaining notes are on the crystal's structure and ground state.", "The gap in r²SCAN is typically 20 to 30% too narrow, by our tests."], "structure": {"cell": {"a": 10.198, "c": 5.989}, "sites": [["La", "6c", 0.1411, 0.3916, 0], ["Be", "2b", "1/3", "2/3", 0.4126], ["Al", "2a", 0, 0, 0.2956], ["S", "2b", "1/3", "2/3", 0.7633], ["S", "6c", 0.0785, 0.2153, 0.5527], ["S", "6c", 0.1125, 0.5925, 0.2845]], "relaxed_in": "r²SCAN", "starting_structure": "a calculated one from the Materials Project"}, "values": {"gap_slope_with_pressure_meV_per_GPa": -43.7, "gap_slope_with_log_volume_eV": 2.52, "least_direct_gap_slope_with_log_volume_eV": 2.05, "hydrostatic_bulk_modulus_GPa": 57.6}, "ground_state": {"method": "r²SCAN", "program": "dft", "energy_above_hull_meV_per_atom": 66, "band_gap_eV": 2.53, "magnetic_order": "none"}, "notes_on_the_results": {"notes": ["With 2% less and more volume (steps of 0.02 in ln V), and the shape and atoms relaxed, the pressure changes by +1.21 and −1.10 GPa, which is a bulk modulus of 57.6 GPa. Each 1% of volume changes a by 0.29% and c by 0.42%.", "The r²SCAN gap changes by −52 meV when squeezed and by +49 meV when stretched, so dE/d ln V is 2.52 eV and dE/dP is −43.7 meV per GPa.", "The least direct gap changes by −43 meV when squeezed and by +39 meV when stretched, so its dE/d ln V is 2.05 eV and its dE/dP is −35.5 meV per GPa.", "The remaining notes are on the crystal's structure and ground state.", "The crystal lies 66 meV per atom above another structure of this formula, one from the Materials Project in space group P6_3 too but with its atoms arranged differently."]}, "run_times": {"this_property": ["r²SCAN relaxation in a fixed cell, 5 runs (24 atoms, 112 k-points): from 25 s (3 steps) to 52 s (5 steps) on 16 vCPUs (AMD EPYC), summing to 3.3 min.", "r²SCAN single point with band energies, 3 runs (24 atoms, 36 k-points, bands at 33 k-points): 19 to 27 s each on 16 vCPUs (AMD EPYC), summing to 66 s.", "Together these used 70 vCPU-minutes."]}}